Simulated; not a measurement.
{"formula": "Rb2MgNp3O12", "space_group": "R-3m", "property": "effective masses", "method": {"name": "r²SCAN without spin–orbit coupling or phonons, as the bare bands' conductivity masses, averaged over each edge's carriers at 300 K", "program": "The DFT code and BoltzTraP2 26.3.1"}, "notes": ["A carrier's mass is the harmonic mean over directions.", "The distance to the next band is the least at one k-point, among the states within 0.1 eV of the edge.", "The masses are averaged over magnetic domains.", "A density-of-states mass is that of one band with both spins which would hold as many carriers.", "The moments are held in their order, which a real crystal may have lost at 300 K. Another order, even of nearly the same energy, can halve or double a heavy mass.", "Values are capped at 50 mₑ. A heavier mass is only rough, and the interpolation's noise can make it far too light.", "In reality an actinide's 5f bands are much changed by spin–orbit coupling and by correlation, which are left out, so the figures for any edge that is made of them are only a rough guide.", "Coordinates of k are in the reciprocal axes of the conventional cell.", "The remaining notes are on the crystal's structure and ground state.", "A partly filled 5f shell has several states in r²SCAN, and a calculation can end in one that is up to 0.1 eV per atom above the lowest, with another gap and another ranking of the magnetic orders.", "The ground state's moments on neptunium are the spins alone, without the orbital moments that spin–orbit coupling brings. The real moments on neptunium, and their order, may be quite different, or they may vanish.", "r²SCAN puts the filled 5f levels of neptunium too high and the empty ones too low, so the real gap may be much wider than r²SCAN's, as it was by 1.5 to 2 eV in our tests of three dioxides.", "The ground state's two gaps alone don't show whether spin–orbit coupling has inverted the bands.", "With spin–orbit coupling a gap in r²SCAN is usually too narrow, unless the bands are inverted, so it needn't be nearer the real one than the gap without.", "r²SCAN can choose the wrong magnetic order, or give one to a crystal that really has none."], "caution": "Some of these results are doubtful; see the notes after them.", "values": {"electron_mass_mₑ": "over 50", "electron_masses_by_direction_mₑ": {"in the ab plane": 41, "along c": "over 50"}, "electron_density_of_states_mass_mₑ": 28, "effective_density_of_conduction_states_at_300_K_per_cm3": 3.7e+21, "conduction_bottom_at": "zone-boundary point k = (0, 0, 1.5)", "distance_to_the_next_conduction_band_of_its_spin_eV": 0.0, "distance_to_the_conduction_bottom_of_the_other_spin_eV": 0.0, "hole_mass_mₑ": "over 50", "hole_masses_by_direction_mₑ": {"in the ab plane": "over 50", "along c": "over 50"}, "hole_density_of_states_mass_mₑ": 22, "effective_density_of_valence_states_at_300_K_per_cm3": 2.6e+21, "valence_top_at": "zone-boundary point k = (0.5, 0, 0.5)", "distance_to_the_next_valence_band_of_its_spin_eV": 0.61, "distance_to_the_valence_top_of_the_other_spin_eV": 0.5}, "structure": {"cell": {"a": 7.87, "c": 17.439}, "sites": [["Rb", "6c", 0, 0, 0.3738], ["Mg", "3a", 0, 0, 0], ["Np", "9d", 0.5, 0, 0.5], ["O", "18h", 0.126, 0.874, 0.9349], ["O", "18h", 0.1293, 0.8707, 0.1934]], "relaxed_in": "r²SCAN", "starting_structure": "a calculated one from the Alexandria database"}, "ground_state": {"method": "r²SCAN", "program": "dft", "energy_above_hull_meV_per_atom": 44, "magnetic_order": "ferromagnetic", "kind_of_order_is_decided_in_this_method": false}, "notes_on_the_results": {"notes": ["The conduction band comes within 0.02 eV of its bottom at the zone-boundary point k = (0, 0.5, 1) too.", "Electrons, whose edge lies at the zone-boundary point k = (0, 0, 1.5): 41.1 mₑ in the ab plane and 22000 along c, with a harmonic mean of 62. Their band comes within 0.02 eV of that edge at the zone-boundary point k = (0, 0.5, 1), where the gap counts as direct. Their density-of-states mass, that of one band with both spins which would hold as many carriers as all their valleys do, is 27.8 mₑ. At the edge's own wavevector, the next band of its spin lies 0.09 eV higher. Among the states within 0.1 eV of the edge, that vertical distance falls to zero. The other spin's edge lies at about the same level.", "The valence band comes within 0.02 eV of its top at the zone-boundary point k = (0, 0.5, 1) too.", "Holes, whose edge lies at the zone-boundary point k = (0.5, 0, 0.5): 1300 mₑ in the ab plane and 20000 along c, with a harmonic mean of 1800. Their band comes within 0.02 eV of that edge at the zone-boundary point k = (0, 0.5, 1), where the gap counts as direct. Their density-of-states mass, that of one band with both spins which would hold as many carriers as all their valleys do, is 21.9 mₑ. At the edge's own wavevector, the next band of its spin lies 0.76 eV lower. Among the states within 0.1 eV of the edge, that vertical distance falls to about 0.61 eV. The other spin's edge lies about 0.50 eV lower.", "HSE06 puts the conduction bottom at Γ, so the electrons' masses may differ from these.", "HSE06 puts the valence top at Γ, so the holes' masses may differ from these.", "The gap of these bands, 0.59 eV, is well under HSE06's, 2.88, so their edges may be other states than the real ones, or have other shapes.", "A check of the slopes at some points suggests that the interpolation makes the electrons about 8% too heavy.", "The remaining notes are on the crystal's structure and ground state.", "The magnetic order is undecided, since the lowest states are too close to rank with confidence.", "In its magnetic order, a distortion strains the crystal by up to 0.8% and shifts atoms by up to 0.10 Å, which is averaged out in the structure that is given."], "on_the_method": {"known_error": "We have no test on magnets or on bands as narrow as its electrons' and holes', whose masses depend strongly on the functional, and whose real carriers often hop as small polarons."}}, "run_times": {"this_property": ["r²SCAN single point with band energies, 5 runs (18 atoms, 5×5×5 k-mesh, spin-polarised): from 31 s (bands at 55 k-points) to 2.1 min (bands at 320 k-points) on 16 vCPUs, summing to 5.8 min.", "BoltzTraP2, band interpolation and Boltzmann transport (18 atoms, 7 bands, 55 irreducible k-points): 7 s on 4 vCPUs (AMD EPYC).", "Together these used 94 vCPU-minutes."]}}